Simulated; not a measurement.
{"formula": "RbBaPuCl6", "space_group": "P-31c", "property": "relaxed structure and formation energy", "method": {"name": "r²SCAN+rVV10", "program": "dft", "known_error": "On compounds of Pa to Cm in our tests, with or without rVV10, it missed over 50 measured formation enthalpies by 0.07 to 0.08 eV per atom and 147 volumes by 2.2% on average."}, "notes": ["A learned potential took the relaxation's first steps, and DFT finished it. No distortion of lower symmetry was looked for, except any that an order of spins or orbitals brings, so the crystal may be unstable against one.", "The values with spin–orbit coupling rest on a further run, with no atom moved and the spins started along c. All the others leave it out. With Pa to Cm we haven't tested the coupling's effect on the formation energy against measurement, and it can differ much between functionals and between programs.", "The hull is built from a list of measured and predicted phases of these elements, in the same method. Most of those were relaxed by a learned potential and then loosely by DFT, which in a few left the potential's cell as it was.", "In our tests the cohesive energies of Th to Cm missed by up to 1 eV per atom.", "The density takes Pu's mass number as 244.", "The formation energy is relative to bcc Rb, bcc Ba, distorted δ-Pu (not its usual form, antiferromagnetic in r²SCAN+rVV10, unlike the real metal) and Cl₂ molecules.", "Our list of phases has no other structure of this formula, so none was compared.", "A partly filled 5f shell has several states in r²SCAN, and a calculation can end in one that is up to 0.1 eV per atom above the lowest, with another gap and another ranking of the magnetic orders.", "The moments on plutonium are the spins alone, without the orbital moment, which opposes the spin and is usually as large or larger. The real moments on plutonium, and their order, may be quite different, or they may vanish. With five 5f electrons plutonium's real moment is about 1 μB at most, and with six it is zero, so a larger spin here doesn't mean a larger real moment.", "Plutonium has no stable isotope, so this crystal is radioactive.", "With spin–orbit coupling a gap in r²SCAN+rVV10 is usually too narrow, so it needn't be nearer the real one than the gap without.", "r²SCAN+rVV10 can choose the wrong magnetic order, or give one to a crystal that really has none."], "caution": "Some of these results are doubtful; see the notes after them.", "structure": {"cell": {"a": 7.776, "c": 12.239}, "sites": [["Rb", "2b", 0, 0, 0], ["Ba", "2c", "1/3", "2/3", 0.25], ["Pu", "2d", "2/3", "1/3", 0.25], ["Cl", "12i", 0.0326, 0.3804, 0.6284]], "relaxed_in": "r²SCAN+rVV10", "before_relaxation": {"source": "a calculated one from the Alexandria database", "space_group": "P-31c", "cell": {"a": 7.808, "c": 13.339}, "sites": [["Rb", "2b", 0, 0, 0], ["Ba", "2c", "1/3", "2/3", 0.25], ["Pu", "2d", "2/3", "1/3", 0.25], ["Cl", "12i", 0.0344, 0.3807, 0.6372]]}}, "values": {"formation_energy_eV_per_atom": -2.564, "energy_above_hull_meV_per_atom": 101, "cohesive_energy_eV_per_atom": 4.19, "band_gap_eV": 1.13, "gap_is_direct": true, "least_direct_gap_eV": 1.13, "density_g_per_cm3": 3.52, "volume_Å3_per_atom": 35.6, "magnetic_order": "ferromagnetic", "kind_of_order_is_decided_in_this_method": false, "net_moment_μB_per_formula_unit": 5.0, "formation_energy_with_spin_orbit_eV_per_atom": -2.553, "band_gap_with_spin_orbit_eV": 0.99, "dimensions_of_bonding": 3, "is_polar": false, "nearest_neighbours_Å": {"Pu–Cl": 2.73, "Ba–Cl": 3.07, "Rb–Cl": 3.25}, "neighbours": {"Rb": "6 Cl at 3.25 Å [RbCl₆ octahedron, angles 81 to 99°]", "Ba": "6 Cl at 3.07 Å [BaCl₆ octahedron, angles 73 to 98°]", "Pu": "6 Cl at 2.73 Å [PuCl₆ octahedron, angles 84 to 93°]", "Cl": "1 Pu at 2.73 Å, 1 Ba at 3.07 Å and 1 Rb at 3.25 Å"}, "lowest_mixture_of_other_formulas": [{"formula": "Rb2PuCl5", "space_group": "Pnma", "share_of_atoms": 0.444, "formation_energy_eV_per_atom": -2.468, "structure_is_from": "the Materials Project"}, {"formula": "BaCl2", "space_group": "Pnma", "share_of_atoms": 0.333, "formation_energy_eV_per_atom": -3.03, "structure_is_from": "the Materials Project"}, {"formula": "PuCl3", "space_group": "P6_3/m", "share_of_atoms": 0.222, "formation_energy_eV_per_atom": -2.514, "structure_is_from": "the Materials Project"}], "energy_above_that_mixture_meV_per_atom": 101}, "notes_on_the_results": {"notes": ["Through its 6 Cl, Ba shares edges with 3 Pu. Through its 6 Cl, Pu shares edges with 3 Ba. That count leaves out Rb.", "The magnetic order is undecided, since the lowest states are too close to rank with confidence. The spins lie 7.6 Å or more apart and hardly couple, so they would be paramagnetic at all but the lowest temperatures.", "A distortion to a lower symmetry strains the crystal by up to 0.4% and shifts atoms by up to 0.02 Å, which is averaged out in the structure that is given.", "The band gap is direct, at M. Both edges of the gap belong to the majority spin. The valence bands are as high at L, to within 0.01 eV. r²SCAN puts the filled 5f levels of plutonium too high and the empty ones too low, so the real gap may be much wider than r²SCAN's, as it was by 1.5 to 2 eV in our tests of three dioxides."]}, "run_times": {"relaxation_and_ground_state": ["The learned potential PET-OMat, first guess at the structure, which DFT may not use (18 atoms): 8 s on 4 vCPUs (AMD EPYC).", "r²SCAN+rVV10 single point (18 atoms, 18 k-points, spin-polarised): 2.5 min on 4 vCPUs (Intel Xeon).", "r²SCAN+rVV10 single point, 25 runs (spin-polarised): from 27 s (18 atoms, 48 k-points, light settings) to 7.9 min (36 atoms, 48 k-points, light settings) on 16 vCPUs (Intel Xeon), summing to 61 min.", "r²SCAN+rVV10 relaxation, 9 runs (spin-polarised): from 74 s (18 atoms, 75 k-points, 2 steps) to 32 min (36 atoms, 48 k-points, 2 steps) on 16 vCPUs (Intel Xeon), summing to 89 min.", "r²SCAN+rVV10 relaxation (36 atoms, 9 k-points, spin-polarised, 7 steps): 28 min on 32 vCPUs (Intel Xeon).", "r²SCAN+rVV10 relaxation, with its SCF unconverged (36 atoms, 9 k-points, spin-polarised): 6.3 min on 16 vCPUs (Intel Xeon).", "r²SCAN+rVV10 single point with band energies, 3 runs (18 atoms, spin-polarised): from 87 s (12 k-points, bands at 16 k-points) to 4.2 min (60 k-points, bands at 45 k-points) on 16 vCPUs (Intel Xeon), summing to 8.5 min.", "r²SCAN+rVV10+SOC single point with band energies, 2 runs (18 atoms, 12 k-points): 8.0 min (bands at 16 k-points) and 38 min (with a search for the band edges over many further k-points) on 16 vCPUs (Intel Xeon).", "Together these used 71 vCPU-hours."]}}